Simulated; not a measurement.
{"formula": "MgAl2O4", "space_group": "Fd-3m", "property": "a dopant's or impurity's charge states, levels and formation energy", "of": {"defect": "Au on Al's site"}, "series": ["Guests on Al's site in MgAl2O4 (Fd-3m)", "Au on Al's site in different crystals"], "results": {"r²SCAN": {"method": {"name": "r²SCAN supercell at one k-point, searched from several starting structures in PBEsol, corrected for its size, and set against HSE06's band edges", "program": "VASP 6.6.1 for the supercells and the alignment of the band edges, and our DFT code for the host's permittivities, gap in HSE06 and competing phases, with our own scripts for the search, the relaxations and the size correction", "known_error": "As it's run here, against 33 measured levels of 4d and 5d metals on a site (21 in Si or Ge), this method was 0.18 eV off on average, or 14% of the gap (35% at worst), and mostly too high, where guessing mid-gap is 26% off. Any that it didn't find in the gap (5) count as at its edge. That passed our mark. The tests of the method as it's run here weren't blind: the calculation, and our rules for which values count, were refined after results on those cases had been seen, though nothing was fitted to them. Formation energies were checked only for 8 interstitial 3d metals in Si, and were 0.43 eV (16%) from measured ones on average, and mostly too low.", "formation_energies": "They are VASP's, and aren't shifted to our DFT code's, since no repeat in that code gave one. Only one of the host's elements is set by our DFT code's formation energy of the host. VASP's PAW files here are lighter, and on 247 binary compounds such files' formation energies differed from our DFT code's by 2% on average, but by up to 0.6 eV an ion in oxides."}, "values": {"stable_charges": null, "transition_levels": null, "formation_energy_with_fermi_level_at_valence_band_top_eV": null, "formation_energy_with_fermi_level_in_mid_gap_eV": null}}, "HSE06": {"method": {"name": "HSE06 supercell at one k-point, with the atoms relaxed from where r²SCAN left them after a search in PBEsol, and corrected for its size", "program": "Our DFT code, after the semilocal runs in VASP 6.6.1, with our own scripts for the search, the relaxations and the size correction", "known_error": "As it's run here, against 33 measured levels of 4d and 5d metals on a site (21 in Si or Ge), this method was 0.12 eV off on average, or 10% of the gap (32% at worst), and mostly too high, where guessing mid-gap is 26% off. Any that it didn't find in the gap (6) count as at its edge. That passed our mark. The tests of the method as it's run here weren't blind: the calculation, and our rules for which values count, were refined after results on those cases had been seen, though nothing was fitted to them."}, "values": {"stable_charges": null, "transition_levels": null}}, "DD-RSH-CAM": {"method": {"name": "DD-RSH-CAM supercell at one k-point, with the atoms relaxed from where r²SCAN left them after a search in PBEsol, and corrected for its size", "program": "Our DFT code, after the semilocal runs in VASP 6.6.1, with our own scripts for the search, the relaxations and the size correction", "known_error": "As it's run here, against 31 measured levels of 4d and 5d metals on a site (21 in Si or Ge), this method was 0.17 eV off on average, or 13% of the gap (32% at worst), and mostly too high, where guessing mid-gap is 25% off. Any that it didn't find in the gap (6) count as at its edge. That passed our mark. It gave no value for 2 more. The tests of the method as it's run here weren't blind: the calculation, and our rules for which values count, were refined after results on those cases had been seen, though nothing was fitted to them."}, "values": {"stable_charges": null, "transition_levels": null}}}, "explaining_quantities": {"about": "These are for the first supercell, and the charges that came out stable, except those whose energy is only an estimate. Each functional relaxes from the last one's structure, and stops once it's predicted to gain under 8 meV more (16 in r²SCAN, after its first step), so distances may be a few hundredths of an Å off its own minimum, or still the last one's. One k-point can split bonds that should be equal, by as much as 6% for a soft centre in a narrow gap, and so a splitting of that size doesn't show a real distortion. A guest's move off its site may be false too. Orbitals are Kohn–Sham ones at the supercell's one k-point, which misses the band edges, and count from that functional's own valence-band top with no correction for the cell's charge, so they aren't transition levels. The nearest atoms needn't all be bonded.", "host_band_edges_on_r²SCAN's_structure_with_the_mean_potentials_aligned": {"r²SCAN": {"valence_band_top_eV": 0.0}, "HSE06": {"valence_band_top_eV": -0.86, "conduction_band_bottom_eV": 6.32}}, "r²SCAN": {"moments_and_shares": "within VASP's atomic spheres", "nearest_atoms_of_the_replaced_atom_Å": {"O": [1.92, 1.92, 1.92, 1.92, 1.92, 1.92]}, "by_charge": {"+2": {"is_settled": false, "no_atom_moved_in_this_functional": true, "nearest_atoms_Å": {"O": [1.99, 1.99, 1.99, 1.99, 1.99, 1.99]}, "guest_off_its_site_Å": 0.0, "largest_move_of_a_host_atom_Å": 0.11, "the_cell's_moment_μB": 0, "highest_filled_orbital": {"eV": -0.14, "percent_on_the_guest": 0}, "lowest_empty_orbital": {"eV": 1.9, "percent_on_the_guest": 44}}, "+1": {"is_settled": false, "nearest_atoms_Å": {"O": [2.02, 2.02, 2.02, 2.03, 2.19, 2.23]}, "guest_off_its_site_Å": 0.02, "largest_move_of_a_host_atom_Å": 0.31, "the_cell's_moment_μB": 1, "moment_on_the_guest_μB": 0.36, "highest_filled_orbital": {"eV": 1.22, "percent_on_the_guest": 40}, "lowest_empty_orbital": {"eV": 2.3, "percent_on_the_guest": 47}}, "0": {"is_settled": false, "no_atom_moved_in_this_functional": true, "nearest_atoms_Å": {"O": [2.01, 2.01, 2.01, 2.01, 2.45, 2.46]}, "guest_off_its_site_Å": 0.0, "largest_move_of_a_host_atom_Å": 0.56, "the_cell's_moment_μB": 0, "highest_filled_orbital": {"eV": 1.75, "percent_on_the_guest": 38}, "lowest_empty_orbital": {"eV": 3.12, "percent_on_the_guest": 52}}, "-1": {"is_settled": false, "no_atom_moved_in_this_functional": true, "nearest_atoms_Å": {"O": [2.15, 2.15, 2.15, 2.15, 2.47, 2.47]}, "guest_off_its_site_Å": 0.0, "largest_move_of_a_host_atom_Å": 0.57, "the_cell's_moment_μB": 1, "moment_on_the_guest_μB": 0.52, "highest_filled_orbital": {"eV": 2.58, "percent_on_the_guest": 51}, "lowest_empty_orbital": {"eV": 3.75, "percent_on_the_guest": 59}}, "-2": {"is_settled": false, "nearest_atoms_Å": {"O": [2.11, 2.11, 2.43, 2.46, 2.65], "Mg": [2.69]}, "guest_off_its_site_Å": 0.77, "largest_move_of_a_host_atom_Å": 0.65, "the_cell's_moment_μB": 0, "highest_filled_orbital": {"eV": 2.42, "percent_on_the_guest": 54}, "lowest_empty_orbital": {"eV": 6.11, "percent_on_the_guest": 40}}, "-4": {"is_settled": false, "nearest_atoms_Å": {"O": [2.53, 2.59, 2.59, 2.59, 2.62, 2.77], "Al": [2.54, 2.85, 2.92], "Mg": [2.55, 2.79, 2.93]}, "guest_off_its_site_Å": 0.72, "largest_move_of_a_host_atom_Å": 1.0, "the_cell's_moment_μB": 0, "highest_filled_orbital": {"eV": 4.09, "percent_on_the_guest": 42}, "lowest_empty_orbital": {"eV": 7.2, "percent_on_the_guest": 23}}}}, "HSE06": {"moments_and_shares": "Hirshfeld's and Voronoi's, in our DFT code", "nearest_atoms_of_the_replaced_atom_Å": {"O": [1.92, 1.92, 1.92, 1.92, 1.92, 1.92]}, "by_charge": {"+2": {"is_settled": false, "nearest_atoms_Å": {"O": [1.97, 1.97, 1.97, 1.97, 1.97, 1.98]}, "guest_off_its_site_Å": 0.01, "largest_move_of_a_host_atom_Å": 0.11, "the_cell's_moment_μB": 0, "highest_filled_orbital": {"eV": -0.15, "percent_on_the_guest": 0}, "lowest_empty_orbital": {"eV": 3.39, "percent_on_the_guest": 38}}, "+1": {"is_settled": false, "nearest_atoms_Å": {"O": [1.99, 1.99, 1.99, 1.99, 2.19, 2.19]}, "guest_off_its_site_Å": 0.0, "largest_move_of_a_host_atom_Å": 0.28, "the_cell's_moment_μB": 1, "moment_on_the_guest_μB": 0.38, "highest_filled_orbital": {"eV": 1.33, "percent_on_the_guest": 32}, "lowest_empty_orbital": {"eV": 3.62, "percent_on_the_guest": 38}}, "0": {"is_settled": false, "nearest_atoms_Å": {"O": [2.0, 2.0, 2.0, 2.0, 2.46, 2.46]}, "guest_off_its_site_Å": 0.0, "largest_move_of_a_host_atom_Å": 0.56, "the_cell's_moment_μB": 0, "highest_filled_orbital": {"eV": 1.73, "percent_on_the_guest": 29}, "lowest_empty_orbital": {"eV": 4.65, "percent_on_the_guest": 45}}, "-1": {"is_settled": false, "nearest_atoms_Å": {"O": [2.14, 2.14, 2.14, 2.14, 2.45, 2.45]}, "guest_off_its_site_Å": 0.0, "largest_move_of_a_host_atom_Å": 0.55, "the_cell's_moment_μB": 1, "moment_on_the_guest_μB": 0.53, "highest_filled_orbital": {"eV": 2.71, "percent_on_the_guest": 42}, "lowest_empty_orbital": {"eV": 5.26, "percent_on_the_guest": 53}}, "-2": {"is_settled": false, "nearest_atoms_Å": {"O": [2.1, 2.1, 2.41, 2.43, 2.63], "Al": [2.72]}, "guest_off_its_site_Å": 0.74, "largest_move_of_a_host_atom_Å": 0.63, "the_cell's_moment_μB": 0, "highest_filled_orbital": {"eV": 2.57, "percent_on_the_guest": 46}, "lowest_empty_orbital": {"eV": 7.38, "percent_on_the_guest": 24}}, "-4": {"is_settled": false, "nearest_atoms_Å": {"O": [2.54, 2.56, 2.58, 2.59, 2.6, 2.74], "Al": [2.56, 2.86, 2.92], "Mg": [2.59, 2.82, 2.94]}, "guest_off_its_site_Å": 0.68, "largest_move_of_a_host_atom_Å": 1.0, "the_cell's_moment_μB": 0, "highest_filled_orbital": {"eV": 4.58, "percent_on_the_guest": 34}, "lowest_empty_orbital": {"eV": 8.14, "percent_on_the_guest": 17}}}}, "DD-RSH-CAM": {"moments_and_shares": "Hirshfeld's and Voronoi's, in our DFT code", "nearest_atoms_of_the_replaced_atom_Å": {"O": [1.91, 1.91, 1.91, 1.91, 1.91, 1.91]}, "by_charge": {"+2": {"is_settled": false, "nearest_atoms_Å": {"O": [1.95, 1.95, 1.96, 1.96, 1.96, 1.96]}, "guest_off_its_site_Å": 0.01, "largest_move_of_a_host_atom_Å": 0.1, "the_cell's_moment_μB": 0, "highest_filled_orbital": {"eV": -0.16, "percent_on_the_guest": 0}, "lowest_empty_orbital": {"eV": 5.81, "percent_on_the_guest": 39}}, "+1": {"is_settled": false, "nearest_atoms_Å": {"O": [1.98, 1.98, 1.98, 1.98, 2.18, 2.18]}, "guest_off_its_site_Å": 0.0, "largest_move_of_a_host_atom_Å": 0.28, "the_cell's_moment_μB": 1, "moment_on_the_guest_μB": 0.38, "highest_filled_orbital": {"eV": 1.21, "percent_on_the_guest": 31}, "lowest_empty_orbital": {"eV": 6.0, "percent_on_the_guest": 39}}, "0": {"is_settled": false, "nearest_atoms_Å": {"O": [1.98, 1.99, 1.98, 1.99, 2.45, 2.45]}, "guest_off_its_site_Å": 0.0, "largest_move_of_a_host_atom_Å": 0.55, "the_cell's_moment_μB": 0, "highest_filled_orbital": {"eV": 1.76, "percent_on_the_guest": 28}, "lowest_empty_orbital": {"eV": 7.14, "percent_on_the_guest": 47}}, "-1": {"is_settled": false, "nearest_atoms_Å": {"O": [2.14, 2.14, 2.14, 2.14, 2.44, 2.44]}, "guest_off_its_site_Å": 0.0, "largest_move_of_a_host_atom_Å": 0.55, "the_cell's_moment_μB": 1, "moment_on_the_guest_μB": 0.56, "highest_filled_orbital": {"eV": 2.49, "percent_on_the_guest": 38}, "lowest_empty_orbital": {"eV": 7.78, "percent_on_the_guest": 56}}, "-2": {"is_settled": false, "nearest_atoms_Å": {"O": [2.11, 2.12, 2.4, 2.42, 2.61, 2.72]}, "guest_off_its_site_Å": 0.68, "largest_move_of_a_host_atom_Å": 0.61, "the_cell's_moment_μB": 0, "highest_filled_orbital": {"eV": 2.74, "percent_on_the_guest": 46}, "lowest_empty_orbital": {"eV": 9.6, "percent_on_the_guest": 21}}, "-4": {"is_settled": false, "nearest_atoms_Å": {"O": [2.54, 2.56, 2.59, 2.59, 2.6, 2.74], "Al": [2.58, 2.86, 2.92], "Mg": [2.61, 2.84, 2.96]}, "guest_off_its_site_Å": 0.66, "largest_move_of_a_host_atom_Å": 1.0, "the_cell's_moment_μB": 0, "highest_filled_orbital": {"eV": 5.36, "percent_on_the_guest": 35}, "lowest_empty_orbital": {"eV": 10.24, "percent_on_the_guest": 17}}}}}, "structure": {"host": {"relaxed_in": "r²SCAN", "relaxed_by": "our DFT code", "origin_choice": 2, "cell": {"a": 8.085}, "sites": [["Mg", "8a", 0.125, 0.125, 0.125], ["Al", "16d", 0.5, 0.5, 0.5], ["O", "32e", 0.2636, 0.2636, 0.2636]], "starting_structure": "a measured one from the Crystallography Open Database"}, "defect_in_r²SCAN": {"supercell_vectors_Å": [[-8.085, -4.042, 4.042], [-4.042, 4.042, 8.085], [-4.042, 8.085, -4.042]], "the_16_nearest_atoms_from_the_guest_by_charge_Å": {"+2, not settled": [["O", -1.98, -0.13, -0.13], ["O", -0.13, -0.13, -1.98], ["O", 1.98, 0.13, 0.13], ["O", 0.14, 1.98, 0.14], ["O", -0.14, -1.98, -0.14], ["O", 0.14, 0.13, 1.98], ["Al", 2.09, 0.02, 2.09], ["Al", -2.09, -0.02, -2.09], ["Al", -2.1, -2.09, -0.03], ["Al", 0.03, 2.09, 2.1], ["Al", -0.02, -2.09, -2.1], ["Al", 2.1, 2.09, 0.02], ["O", -1.91, -1.91, -1.92], ["O", 1.92, 1.91, 1.91], ["Mg", -1.05, 3.06, -1.05], ["Mg", 1.05, -3.06, 1.05]], "+1, not settled": [["O", -0.14, -0.15, -2.01], ["O", -2.01, -0.15, -0.14], ["O", 2.01, 0.2, 0.15], ["O", 0.14, 0.2, 2.01], ["O", -0.18, -2.18, -0.18], ["O", 0.19, 2.21, 0.19], ["Al", -2.08, -0.02, -2.08], ["Al", -0.03, -2.1, -2.07], ["Al", -2.07, -2.1, -0.03], ["Al", 2.09, 0.06, 2.09], ["Al", 2.08, 2.14, 0.04], ["Al", 0.03, 2.14, 2.08], ["O", -1.94, -1.92, -1.94], ["Mg", 3.05, -1.02, -1.03], ["Mg", -1.03, -1.02, 3.05], ["O", 1.94, 1.96, 1.95]], "0, not settled": [["O", -0.15, -0.22, -1.99], ["O", -2.0, -0.22, -0.14], ["O", 2.0, 0.22, 0.15], ["O", 0.15, 0.22, 2.0], ["O", 0.24, 2.42, 0.24], ["O", -0.25, -2.44, -0.25], ["Al", -2.07, -0.07, -2.07], ["Al", 2.07, 0.08, 2.07], ["Al", -0.04, -2.16, -2.05], ["Al", 2.05, 2.17, 0.04], ["Al", 0.04, 2.17, 2.05], ["Al", -2.05, -2.16, -0.04], ["Mg", 3.0, -1.03, -1.01], ["Mg", -1.01, -1.03, 3.0], ["Mg", 1.0, 1.03, -3.01], ["Mg", -3.01, 1.03, 1.01]], "-1, not settled": [["O", -0.2, -0.25, -2.13], ["O", 2.13, 0.24, 0.2], ["O", 0.2, 0.24, 2.13], ["O", -2.13, -0.25, -0.2], ["O", -0.26, -2.44, -0.26], ["O", 0.26, 2.44, 0.26], ["Al", -2.07, -0.09, -2.07], ["Al", 2.07, 0.09, 2.07], ["Al", 2.06, 2.13, 0.06], ["Al", -0.06, -2.13, -2.06], ["Al", 0.05, 2.13, 2.07], ["Al", -2.07, -2.13, -0.05], ["Mg", 0.99, 1.02, -2.99], ["Mg", 3.0, -1.02, -0.99], ["Mg", -3.0, 1.02, 0.99], ["Mg", -0.99, -1.02, 3.0]], "-2, not settled": [["O", -1.88, -0.91, -0.25], ["O", 0.84, 1.91, 0.33], ["O", 0.24, -0.85, -2.26], ["O", 0.74, -0.34, 2.32], ["O", 2.61, -0.34, 0.23], ["Mg", -0.52, 2.45, -0.98], ["Al", 0.58, 1.51, 2.18], ["Al", -1.59, -0.7, -2.1], ["Mg", -2.49, 0.43, 1.03], ["O", 0.27, -2.75, -0.18], ["O", -1.65, 1.32, -2.13], ["Al", 2.62, 1.49, 0.1], ["O", -1.39, 1.57, 2.2], ["Al", -1.56, -2.69, -0.03], ["Al", 2.53, -0.54, 2.06], ["Mg", 1.48, 0.42, -2.94]], "-4, not settled": [["O", -0.78, -2.31, -0.69], ["Al", 1.7, 0.59, 1.78], ["Mg", 0.59, -2.39, 0.67], ["O", 2.39, 0.98, 0.09], ["O", -0.59, 0.29, -2.5], ["O", -0.02, 0.96, 2.41], ["O", -2.55, 0.29, -0.5], ["O", -0.11, 2.77, -0.03], ["Mg", 2.49, -0.44, -1.19], ["Al", -0.43, -1.56, -2.35], ["Al", -2.44, -1.57, -0.35], ["Mg", -1.3, -0.45, 2.59], ["O", 1.84, -1.46, 1.93], ["Al", 1.74, 2.65, -0.19], ["Al", -0.29, 2.65, 1.82], ["O", 1.49, -1.62, -2.44]]}}}, "notes": {"on all the methods": ["Charges from +2 to −4 were calculated, in a supercell of 84 atoms whose images lie 9.9 Å apart. There, at one mean-value k-point, away from Γ, VASP relaxed 28 defect structures with PBEsol, and then, with r²SCAN, the best at each charge that the defect held. A relaxation stops, often at its first step in the second functional, once it is predicted to gain under 4 meV more in the first or 8 meV in the second (16 after its first step), and that gain is counted. One that runs out of steps may have up to 50 meV left. The size correction (after Kumagai and Oba) uses a static permittivity of 8.0.", "An electron that might trap itself beside it wasn't sought.", "Only the nearest neighbours are listed, so longer bonds may be left out.", "Every value leaves out spin–orbit coupling, which in r²SCAN hardly changes the host's gap. It is strong in the 5d shell of Au, so any level or spin that involves that shell is less sure.", "The host was relaxed with its symmetry kept. On a coarser k-mesh that both codes took, VASP's gap with the supercell's PAW files differs from our DFT code's in HSE06 by −0.018 eV (−0.3%), and in DD-RSH-CAM by −0.079 eV (−0.9%). The conduction-band bottom is set by our DFT code's gap, so depths below it from VASP's cells would change by as much against VASP's own.", "DD-RSH-CAM's share of exact exchange comes from the electronic permittivity in r²SCAN, and wasn't made self-consistent. Fitted to the screening in the random-phase approximation on r²SCAN's bands, its inverse range is 1.50 Å⁻¹.", "The search can miss a lower structure. In the quickest 59 settled defects of a random sample, twelve further random starting structures at each charge that they held lowered the least energy at some Fermi level by over 0.1 eV in 8, in r²SCAN's first supercell, and by up to 1.3 eV (26% of that gap). This record's search had no such random structures.", "To scale any error here, 0.1 eV is 1.4% of this crystal's gap in HSE06. The tests and other runs of ours that the methods' notes cite mostly used earlier builds of the programs."], "on r²SCAN": ["The band edges are HSE06's, by our DFT code, 7.2 eV apart, with the top placed by VASP. Aligned by the mean electrostatic potential, HSE06's valence-band top lies 0.86 eV below r²SCAN's, and its conduction-band bottom 0.11 eV above r²SCAN's, whose gap is 6.20 eV with the supercell's settings. Unless it is said below, a deep level stays put while those edges move, so its depth changes by that edge's shift.", "The defect's levels aren't settled, since at a charge of 0 a run didn't finish or didn't settle.", "The study goes on without counting those runs of the defect, so none of the numbers below is settled. It takes more than one electron at once (negative U), and there the charge −3 lies 0.15 eV higher.", "At a charge of 0, it has 5 O at 2.01 to 2.45 Å, where Al had 6 O at 1.92 Å (of which 1 O is now 2.46 Å away). At a charge of −1, with one unpaired electron and 51% of the atoms' spin on one Au, it has 6 O at 2.15 to 2.47 Å, where Al had 6 O at 1.92 Å. At a charge of +1, with one unpaired electron and 83% of the atoms' spin on one Au and two O, it has 6 O at 2.02 to 2.23 Å, where Al had 6 O at 1.92 Å. At a charge of +2, it has 6 O at 1.99 Å, where Al had 6 O at 1.92 Å. At a charge of −2, it has 4 O at 2.11 to 2.46 Å, where Al had 6 O at 1.92 Å (of which 2 O are now 2.65 to 2.77 Å away), and lies 0.8 Å off the site.", "Formation energy, not settled: 3.45 eV with the Fermi level in mid-gap (−0.95 eV at the valence-band top and −2.35 eV at the conduction-band bottom), under the conditions of growth that favour the defect most, with chemical potentials, counted from the elements at 0 K, of 0.00 eV for Au and −6.77 eV for Al, in equilibrium with elemental Au, O₂ gas at 1000 K and 1 bar and solid MgO from the Materials Project. Where the energy is below zero, the defect would form until it had moved the Fermi level.", "At a charge of −1 the defect can capture a hole from the valence-band top, which frees 3.85 eV. Its luminescence isn't settled, since its levels aren't, so these numbers are only for information. The atoms then move, by 1.4 amu^½ Å in mass-weighted distance, and give 1.28 eV to phonons, so the emission peaks at 2.57 eV. Of that relaxation, 0.45 eV is the correction for the cell's size, mostly for the ions' polarisation beyond it. The motion and its forces are only those within the cell. By the forces that set off that motion, the phonons' mean energy is 68 meV, and so the Huang–Rhys factor is 19. That makes the band 0.69 eV wide at half its height in the cold, and 0.75 eV at 300 K. The two states' parabolas cross 1.3 eV up, which is the classical barrier to capture without light. Any error in HSE06's gap passes into these energies.", "At a charge of 0 and −2 at least one starting structure didn't settle, or moved atoms too far out for this cell, and is left out. Where Au has a partly filled d or f shell, its levels are less sure, since r²SCAN misplaces such a shell. The spin isn't settled, since with two unpaired electrons the charge of 0 lies only about 0.02 eV higher than with none. That near the conduction-band bottom, and at so high a charge, (−2/−4) may not lie in the gap at all, given the error of the correction for the cell's size.", "The chemical potentials rest on energies at 0 K in r²SCAN, by our DFT code, of the elements, the host and any competing phases, each relaxed within its symmetry and searched for lower magnetic states in small cells. Those phases were picked from lists of known and predicted crystals by earlier calculations and learned potentials' estimates, so one may have been missed. Unmeasured cells that seem to be only the host with a little of the guest weren't counted."], "on HSE06": ["The defect's levels aren't settled, since at a charge of 0 a run didn't finish or didn't settle. The study goes on without counting those runs of the defect, so none of the numbers below is settled.", "Our DFT code then relaxed the perfect cell and eight of the defect's structures in HSE06, on the same lattice. The perfect cell's atoms hardly moved. The valence-band top and the gap of 7.18 eV are HSE06's by our DFT code for the crystal's own cell, whose atoms were relaxed likewise, but on a k-mesh and with its symmetry kept. That hardly changed the gap.", "At each structure's end our DFT code searched for a lower electronic state, with the net spin free. The atoms were held in that search, so it can miss a state that is lower only once they have moved. For the states that count it found none more than 0.03 eV lower.", "It takes more than one electron at once (negative U), and there the charge −3 lies 0.20 eV higher.", "At a charge of 0, it has 4 O at 2.00 Å, where Al had 6 O at 1.92 Å (of which 2 O are now 2.46 Å away). At a charge of +1, with one unpaired electron and 83% of the atoms' spin on one Au and two O, it has 6 O at 1.99 to 2.19 Å, where Al had 6 O at 1.92 Å. At a charge of −1, with one unpaired electron and 51% of the atoms' spin on one Au, it has 6 O at 2.14 to 2.45 Å, where Al had 6 O at 1.92 Å. At a charge of +2, it has 6 O at 1.97 Å, where Al had 6 O at 1.92 Å. At a charge of −2, it has 4 O at 2.10 to 2.43 Å, where Al had 6 O at 1.92 Å (of which 2 O are now 2.63 to 2.75 Å away), and lies 0.7 Å off the site.", "The defect's own relaxation in HSE06 gained 0.04 eV at +2, 0.05 eV at +1, 0.01 eV at 0, 0.01 eV at −1, 0.01 eV at −2, 0.01 eV at −3 and 0.01 eV at −4.", "At a charge of −1 the defect can capture a hole from the valence-band top, which frees 3.81 eV. Its luminescence isn't settled, since its levels aren't, so these numbers are only for information. The atoms then move, by 1.5 amu^½ Å in mass-weighted distance, and give 1.38 eV to phonons, so the emission peaks at 2.43 eV. Of that relaxation, 0.46 eV is the correction for the cell's size, mostly for the ions' polarisation beyond it. The motion and its forces are only those within the cell. By the forces that set off that motion, the phonons' mean energy is 67 meV, and so the Huang–Rhys factor is 21. That makes the band 0.72 eV wide at half its height in the cold, and 0.77 eV at 300 K. The two states' parabolas cross 1.1 eV up, which is the classical barrier to capture without light. Any error in HSE06's gap passes into these energies.", "At a charge of 0 and −2 at least one starting structure didn't settle, or moved atoms too far out for this cell, and is left out. Where Au has a partly filled d or f shell, its levels are less sure, since its starting structures and spins come from semilocal functionals, and a hybrid too can misplace such a shell. That near the conduction-band bottom, and at so high a charge, (−2/−4) may not lie in the gap at all, given the error of the correction for the cell's size."], "on DD-RSH-CAM": ["The defect's levels aren't settled, since at a charge of 0 a run didn't finish or didn't settle. The study goes on without counting those runs of the defect, so none of the numbers below is settled.", "Our DFT code then relaxed the perfect cell and eight of the defect's structures in DD-RSH-CAM, on the same lattice. The perfect cell's atoms moved by up to 0.01 Å, which gained 0.05 eV, and the defect's structures were given the same moves beforehand. The valence-band top and the gap of 9.24 eV are DD-RSH-CAM's by our DFT code for the crystal's own cell, whose atoms were relaxed likewise, but on a k-mesh and with its symmetry kept. That narrowed the gap by 0.02 eV. DD-RSH-CAM's share of exact exchange falls from 100% at short range to 34% at long range, which is the inverse of the crystal's electronic permittivity, and is half way between at 0.3 Å.", "At each structure's end our DFT code searched for a lower electronic state, with the net spin free. The atoms were held in that search, so it can miss a state that is lower only once they have moved. For the states that count it found none more than 0.03 eV lower.", "As the Fermi level rises through the gap, the defect's charge goes from +2 to +1, then 0, then −1, then −2, then −4. (+2/+1) lies 2.78 eV above the valence-band top and 6.45 eV below the conduction-band bottom. (+1/0) lies 3.58 eV above the valence-band top and 5.65 eV below the conduction-band bottom. (0/−1) lies 4.94 eV above the valence-band top and 4.30 eV below the conduction-band bottom. (−1/−2) lies 6.20 eV above the valence-band top and 3.04 eV below the conduction-band bottom. (−2/−4) lies 8.70 eV above the valence-band top and 0.53 eV below the conduction-band bottom. It takes more than one electron at once (negative U), and there the charge −3 lies 0.16 eV higher.", "That puts (+2/+1) 5.46 eV, (+1/0) 4.51 eV, (0/−1) 3.33 eV, (−1/−2) 2.27 eV and (−2/−4) 0.10 eV below HSE06's conduction-band bottom.", "At a charge of 0, it has 4 O at 1.98 Å, where Al had 6 O at 1.91 Å (of which 2 O are now 2.45 Å away). At a charge of +1, with one unpaired electron and 87% of the atoms' spin on one Au and two O, it has 6 O at 1.98 to 2.18 Å, where Al had 6 O at 1.91 Å. At a charge of −1, with one unpaired electron and 53% of the atoms' spin on one Au, it has 6 O at 2.14 to 2.44 Å, where Al had 6 O at 1.91 Å. At a charge of +2, it has 6 O at 1.96 Å, where Al had 6 O at 1.91 Å. At a charge of −2, it has 4 O at 2.11 to 2.42 Å, where Al had 6 O at 1.91 Å (of which 2 O are now 2.61 to 2.72 Å away), and lies 0.7 Å off the site.", "The defect's own relaxation in DD-RSH-CAM gained 0.10 eV at +2, 0.10 eV at +1, 0.04 eV at 0, 0.03 eV at −1, 0.05 eV at −2, 0.04 eV at −3 and 0.04 eV at −4.", "At a charge of −1 the defect can capture a hole from the valence-band top, which frees 4.94 eV. Its luminescence isn't settled, since its levels aren't, so these numbers are only for information. The atoms then move, by 1.6 amu^½ Å in mass-weighted distance, and give 1.64 eV to phonons, so the emission peaks at 3.30 eV. Of that relaxation, 0.47 eV is the correction for the cell's size, mostly for the ions' polarisation beyond it. The motion and its forces are only those within the cell. By the forces that set off that motion, the phonons' mean energy is 69 meV, and so the Huang–Rhys factor is 24. That makes the band 0.79 eV wide at half its height in the cold, and 0.85 eV at 300 K. The two states' parabolas cross 1.7 eV up, which is the classical barrier to capture without light. Any error in DD-RSH-CAM's gap passes into these energies.", "At a charge of 0 and −2 at least one starting structure didn't settle, or moved atoms too far out for this cell, and is left out. Where Au has a partly filled d or f shell, its levels are less sure, since its starting structures and spins come from semilocal functionals, and a hybrid too can misplace such a shell."]}, "run_times": ["HSE06 single point, with a search for lower states, in our DFT code, 2 runs (84 atoms): 163 to 195 s each on 8 vCPUs (AMD EPYC).", "HSE06 relaxation, with a search for lower states, in our DFT code, 9 runs (84 atoms): 75 to 3,032 s each on 8 vCPUs (AMD EPYC, Intel Xeon).", "HSE06 band edges of the host in our DFT code (14 atoms): 12 s on 16 vCPUs (AMD EPYC).", "HSE06 relaxation of the host's own cell in our DFT code (14 atoms): 20 s on 8 vCPUs (AMD EPYC).", "HSE06 band edges of the host in our DFT code (14 atoms): 80 s on 8 vCPUs (Intel Xeon).", "DD-RSH-CAM single point, with a search for lower states, in our DFT code, 2 runs (84 atoms): 237 to 335 s each on 8 vCPUs (AMD EPYC).", "DD-RSH-CAM relaxation, with a search for lower states, in our DFT code, 9 runs (84 atoms): 305 to 1,834 s each on 8 vCPUs (AMD EPYC, Intel Xeon).", "DD-RSH-CAM band edges of the host in our DFT code (14 atoms): 18 s on 16 vCPUs (AMD EPYC).", "DD-RSH-CAM relaxation of the host's own cell in our DFT code (14 atoms): 108 s on 8 vCPUs (Intel Xeon).", "DD-RSH-CAM band edges of the host in our DFT code (14 atoms): 52 s on 8 vCPUs (AMD EPYC)."]}